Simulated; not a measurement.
{"series": "HfO2 with n Cd on cation sites and n anion vacancies, in a cell of 32 formula units, stress-free", "what_changes": "the number n", "about": "These values are gathered from the members' own records, and the series may have further members that aren't given here. A pair of members is compared in the methods that have both. The methods disagree on it if two put it in opposite orders, each by more than any stated margin, and it's otherwise too close to tell if one is within that margin. Signs are counted likewise. A percentage is null where the mean size is within the margin. Agreement between methods doesn't show that they're right.", "quantities": [{"quantity": "the monoclinic (P2₁/c) phase's energy over the polar phase's, in meV per formula unit", "methods_and_checks": ["DFT, from structures that the learned potential PET-MAD proposed. Each semilocal functional has its own relaxations, and any other method is a single point on those of r²SCAN+rVV10. The nearest checks against measurements follow, for r²SCAN+rVV10. The tetragonal phase's energy over the monoclinic's at 0 K, against the heats of that change in hot HfO2 and ZrO2: 28% too high on 2 values (mark 30%); the change is 98% off. This missed our marks. Whether the dopants with which one lab found a high remanent polarisation (Y, La, Sr, Ba, Nd, Sm and Er) favour polar over monoclinic HfO2, at 6.25%, more than those with a low one (Al, Ga, In, Mg, Co and Ni): 42 of 42 pairs go the right way. This met our marks. The order within either group wasn't tested. Which way HfO2's phases move with more Y, Sr, Ba, Mg or Ce, against experiment: 5 of 6 go the right way. This met our marks. The wrong one is Mg's."], "members": [{"member": "n = 0 (Hf32O64)", "r²SCAN+rVV10": -44.2, "r²SCAN": -61.7, "PBEsol": -60.8, "LDA": -49.6, "HSE06": -69.3, "RPA@r²SCAN": -45.1}, {"member": "n = 1 (Hf31CdO63)", "r²SCAN+rVV10": -42.4, "r²SCAN": -59.6, "PBEsol": -58.4, "LDA": -47.3, "HSE06": -68.7}, {"member": "n = 2 (Hf30Cd2O62)", "r²SCAN": -48.8, "PBEsol": -48.0, "LDA": -37.4, "HSE06": -60.0}, {"member": "n = 3 (Hf29Cd3O61)", "r²SCAN": -35.2, "PBEsol": -32.8, "LDA": -19.8, "HSE06": -43.6}]}, {"quantity": "the tetragonal (P4₂/nmc) phase's energy over the polar phase's, in meV per formula unit", "methods_and_checks": ["DFT, from structures that the learned potential PET-MAD proposed. Each semilocal functional has its own relaxations, and any other method is a single point on those of r²SCAN+rVV10. The nearest checks against measurements follow, for r²SCAN+rVV10. The tetragonal phase's energy over the monoclinic's at 0 K, against the heats of that change in hot HfO2 and ZrO2: 28% too high on 2 values (mark 30%); the change is 98% off. This missed our marks. Whether the dopants with which one lab found a high remanent polarisation (Y, La, Sr, Ba, Nd, Sm and Er) favour polar over monoclinic HfO2, at 6.25%, more than those with a low one (Al, Ga, In, Mg, Co and Ni): 42 of 42 pairs go the right way. This met our marks. The order within either group wasn't tested. Which way HfO2's phases move with more Y, Sr, Ba, Mg or Ce, against experiment: 5 of 6 go the right way. This met our marks. The wrong one is Mg's."], "members": [{"member": "n = 0 (Hf32O64)", "r²SCAN+rVV10": 81.3, "r²SCAN": 82.7, "PBEsol": 75.3, "LDA": 68.3, "HSE06": 77.2, "RPA@r²SCAN": 74.4}, {"member": "n = 1 (Hf31CdO63)", "note": "Its own record lists a doubt. Of the Hf and Zr that could have eight bonds in the tetragonal cell, fewer keep them in r²SCAN (41%) and PBEsol (66%) than in r²SCAN+rVV10 (92%). So that cell has distorted there, and part of the difference between the functionals is one of structure.", "r²SCAN+rVV10": 61.4, "PBEsol": 56.5, "LDA": 50.8, "HSE06": 57.2}, {"member": "n = 2 (Hf30Cd2O62)", "note": "Its own record lists a doubt. The cell that is listed as tetragonal is so only on average. It has distorted with the cell's own period, and only 36% of the Hf and Zr that could have eight bonds keep them. An undistorted tetragonal phase would lie higher.", "r²SCAN": 7.3, "PBEsol": 4.8, "LDA": 0.3, "HSE06": 2.2}, {"member": "n = 3 (Hf29Cd3O61)", "note": "Its own record lists a doubt. The cell that is listed as tetragonal is so only on average. It has distorted with the cell's own period, and only 50% of the Hf and Zr that could have eight bonds keep them. An undistorted tetragonal phase would lie higher.", "r²SCAN": -9.5, "PBEsol": -9.9, "LDA": -14.3, "HSE06": -12.3}]}, {"quantity": "the polar phase's gap, in eV", "methods_and_checks": ["DFT, from structures that the learned potential PET-MAD proposed. Each semilocal functional has its own relaxations, and any other method is a single point on those of r²SCAN+rVV10. The gap counts a defect's level. The nearest checks against measurements follow. The HSE06 gap, against a film of Hf0.5Zr0.5O2: 6% too high on 1 value (mark 10%). This met our marks."], "members": [{"member": "n = 0 (Hf32O64)", "r²SCAN+rVV10": 4.98, "r²SCAN": 4.98, "PBEsol": 4.38, "LDA": 4.37, "HSE06": 6.14, "G₀W₀@r²SCAN": 6.47}, {"member": "n = 1 (Hf31CdO63)", "r²SCAN+rVV10": 3.6, "r²SCAN": 3.69, "PBEsol": 3.19, "LDA": 3.15, "HSE06": 4.7}, {"member": "n = 2 (Hf30Cd2O62)", "r²SCAN+rVV10": 3.54, "r²SCAN": 3.62, "PBEsol": 3.13, "LDA": 3.1, "HSE06": 4.63}, {"member": "n = 3 (Hf29Cd3O61)", "r²SCAN+rVV10": 3.36, "r²SCAN": 3.41, "PBEsol": 2.91, "LDA": 2.91, "HSE06": 4.45}], "agreement": {"margin": 0.03, "all methods": {"on_each_member's_sign": {"agree": 4, "disagree": 0}, "on_each_pair's_order": {"agree": 6, "disagree": 0}}, "r²SCAN against r²SCAN+rVV10": {"on_each_member's_sign": {"agree": 4, "disagree": 0}, "on_each_pair's_order": {"agree": 6, "disagree": 0}, "mean_difference": 0.055, "mean_absolute_difference_as_percent_of_the_mean_size": 1.4, "mean_absolute_difference_in_changes_between_members_as_percent_of_their_mean_size": 6.1}, "PBEsol against r²SCAN+rVV10": {"on_each_member's_sign": {"agree": 4, "disagree": 0}, "on_each_pair's_order": {"agree": 6, "disagree": 0}, "mean_difference": -0.468, "mean_absolute_difference_as_percent_of_the_mean_size": 12.1, "mean_absolute_difference_in_changes_between_members_as_percent_of_their_mean_size": 12.4}, "LDA against r²SCAN+rVV10": {"on_each_member's_sign": {"agree": 4, "disagree": 0}, "on_each_pair's_order": {"agree": 6, "disagree": 0}, "mean_difference": -0.488, "mean_absolute_difference_as_percent_of_the_mean_size": 12.6, "mean_absolute_difference_in_changes_between_members_as_percent_of_their_mean_size": 10.4}, "HSE06 against r²SCAN+rVV10": {"on_each_member's_sign": {"agree": 4, "disagree": 0}, "on_each_pair's_order": {"agree": 6, "disagree": 0}, "mean_difference": 1.11, "mean_absolute_difference_as_percent_of_the_mean_size": 28.7, "mean_absolute_difference_in_changes_between_members_as_percent_of_their_mean_size": 4.5}}}, {"quantity": "the barrier to uniform reversal by the tetragonal structure, in meV per formula unit", "methods_and_checks": ["DFT, from structures that the learned potential PET-MAD proposed. Each semilocal functional has its own relaxations, and any other method is a single point on those of r²SCAN+rVV10. A barrier is its top over the starting state, so it leaves out the larger climb from any lower structure on the way. Barriers have no measured values. The nearest checks against measurements follow, for r²SCAN+rVV10. The steepest slope of a uniform reversal's energy against its polarisation, on the route where it's least, against the coercive fields along c of (111) HfO2 films with Ce, Y or Zr: 7.7 times as large on 5 values (mark 50%). This missed our marks. Films switch by nuclei and moving walls."], "members": [{"member": "n = 0 (Hf32O64)", "r²SCAN+rVV10": 85.6, "r²SCAN": 84.6, "PBEsol": 79.8, "LDA": 78.9, "HSE06": 80.2, "RPA@r²SCAN": 83.9}, {"member": "n = 1 (Hf31CdO63)", "r²SCAN+rVV10": 68.2, "r²SCAN": 67.2, "PBEsol": 65.3, "LDA": 61.5, "HSE06": 62.1}, {"member": "n = 2 (Hf30Cd2O62)", "r²SCAN+rVV10": 60.2, "r²SCAN": 57.2, "PBEsol": 55.5, "LDA": 57.2, "HSE06": 52.1}, {"member": "n = 3 (Hf29Cd3O61)", "note": "No value, as the reversed state relaxed to a structure nearer to the tetragonal phase."}], "agreement": {"margin": 2.0, "all methods": {"on_each_member's_sign": {"agree": 3, "disagree": 0}, "on_each_pair's_order": {"agree": 3, "disagree": 0}}, "r²SCAN against r²SCAN+rVV10": {"on_each_member's_sign": {"agree": 3, "disagree": 0}, "on_each_pair's_order": {"agree": 3, "disagree": 0}, "mean_difference": -1.67, "mean_absolute_difference_as_percent_of_the_mean_size": 2.3, "mean_absolute_difference_in_changes_between_members_as_percent_of_their_mean_size": 7.9}, "PBEsol against r²SCAN+rVV10": {"on_each_member's_sign": {"agree": 3, "disagree": 0}, "on_each_pair's_order": {"agree": 3, "disagree": 0}, "mean_difference": -4.47, "mean_absolute_difference_as_percent_of_the_mean_size": 6.3, "mean_absolute_difference_in_changes_between_members_as_percent_of_their_mean_size": 11.4}, "LDA against r²SCAN+rVV10": {"on_each_member's_sign": {"agree": 3, "disagree": 0}, "on_each_pair's_order": {"agree": 3, "disagree": 0}, "mean_difference": -5.47, "mean_absolute_difference_as_percent_of_the_mean_size": 7.7, "mean_absolute_difference_in_changes_between_members_as_percent_of_their_mean_size": 14.6}, "HSE06 against r²SCAN+rVV10": {"on_each_member's_sign": {"agree": 3, "disagree": 0}, "on_each_pair's_order": {"agree": 3, "disagree": 0}, "mean_difference": -6.53, "mean_absolute_difference_as_percent_of_the_mean_size": 9.2, "mean_absolute_difference_in_changes_between_members_as_percent_of_their_mean_size": 10.6}}}, {"quantity": "the barrier to uniform reversal across the cation planes, in meV per formula unit", "methods_and_checks": ["DFT, from structures that the learned potential PET-MAD proposed. Each semilocal functional has its own relaxations, and any other method is a single point on those of r²SCAN+rVV10. A barrier is its top over the starting state, so it leaves out the larger climb from any lower structure on the way. Barriers have no measured values. The nearest checks against measurements follow, for r²SCAN+rVV10. The steepest slope of a uniform reversal's energy against its polarisation, on the route where it's least, against the coercive fields along c of (111) HfO2 films with Ce, Y or Zr: 7.7 times as large on 5 values (mark 50%). This missed our marks. Films switch by nuclei and moving walls."], "members": [{"member": "n = 0 (Hf32O64)", "r²SCAN+rVV10": 167.7, "r²SCAN": 182.0, "PBEsol": 170.5, "LDA": 166.2, "HSE06": 200.1, "RPA@r²SCAN": 180.2}, {"member": "n = 1 (Hf31CdO63)", "r²SCAN+rVV10": 164.5, "r²SCAN": 176.7, "PBEsol": 166.0, "LDA": 163.3, "HSE06": 193.7}, {"member": "n = 2 (Hf30Cd2O62)", "r²SCAN+rVV10": 155.7, "r²SCAN": 165.0, "PBEsol": 155.4, "LDA": 152.4, "HSE06": 179.9}, {"member": "n = 3 (Hf29Cd3O61)", "note": "Its own record lists a doubt. On the route across the cation planes, in r²SCAN+rVV10, r²SCAN, PBEsol and LDA, an atom ends on another site than its own, as when it fills a vacancy. That hop is part of the route's energies and of the charge that it moves.", "r²SCAN+rVV10": 171.4, "r²SCAN": 180.5, "PBEsol": 167.0, "LDA": 166.2, "HSE06": 197.5}], "agreement": {"margin": 2.0, "all methods": {"on_each_member's_sign": {"agree": 4, "disagree": 0}, "on_each_pair's_order": {"agree": 4, "disagree": 1, "too_close_to_tell": 1}}, "r²SCAN against r²SCAN+rVV10": {"on_each_member's_sign": {"agree": 4, "disagree": 0}, "on_each_pair's_order": {"agree": 5, "disagree": 0, "too_close_to_tell": 1}, "mean_difference": 11.2, "mean_absolute_difference_as_percent_of_the_mean_size": 6.8, "mean_absolute_difference_in_changes_between_members_as_percent_of_their_mean_size": 36.8}, "PBEsol against r²SCAN+rVV10": {"on_each_member's_sign": {"agree": 4, "disagree": 0}, "on_each_pair's_order": {"agree": 4, "disagree": 1, "too_close_to_tell": 1}, "mean_difference": -0.1, "mean_absolute_difference_as_percent_of_the_mean_size": 1.4, "mean_absolute_difference_in_changes_between_members_as_percent_of_their_mean_size": 46.5}, "LDA against r²SCAN+rVV10": {"on_each_member's_sign": {"agree": 4, "disagree": 0}, "on_each_pair's_order": {"agree": 5, "disagree": 0, "too_close_to_tell": 1}, "mean_difference": -2.8, "mean_absolute_difference_as_percent_of_the_mean_size": 1.7, "mean_absolute_difference_in_changes_between_members_as_percent_of_their_mean_size": 27.4}, "HSE06 against r²SCAN+rVV10": {"on_each_member's_sign": {"agree": 4, "disagree": 0}, "on_each_pair's_order": {"agree": 5, "disagree": 1}, "mean_difference": 28.0, "mean_absolute_difference_as_percent_of_the_mean_size": 17.0, "mean_absolute_difference_in_changes_between_members_as_percent_of_their_mean_size": 55.1}}}, {"quantity": "the barrier on the lowest free path found, in meV per formula unit", "methods_and_checks": ["DFT, from structures that the learned potential PET-MAD proposed. Each semilocal functional has its own relaxations, and any other method is a single point on those of r²SCAN+rVV10. A barrier is its top over the starting state, so it leaves out the larger climb from any lower structure on the way. On a free path the rows of atoms needn't reverse in step, so its barrier depends on the cell's size. The main method is r²SCAN+rVV10. The other methods have only the saddle that is highest in the main one. Barriers have no measured values. The nearest checks against measurements follow, for r²SCAN+rVV10. The steepest slope of a uniform reversal's energy against its polarisation, on the route where it's least, against the coercive fields along c of (111) HfO2 films with Ce, Y or Zr: 7.7 times as large on 5 values (mark 50%). This missed our marks. Films switch by nuclei and moving walls."], "members": [{"member": "n = 0 (Hf32O64)", "r²SCAN+rVV10": 60.9, "r²SCAN": 65.4, "PBEsol": 60.0, "LDA": 59.7}, {"member": "n = 1 (Hf31CdO63)", "r²SCAN+rVV10": 54.6, "r²SCAN": 58.7, "PBEsol": 53.4, "LDA": 53.1, "HSE06": 63.9}, {"member": "n = 2 (Hf30Cd2O62)", "r²SCAN+rVV10": 30.5, "r²SCAN": 33.7, "PBEsol": 31.3, "LDA": 31.2, "HSE06": 37.4}, {"member": "n = 3 (Hf29Cd3O61)", "note": "Not every route had a reversed state to search towards. The free path began as the route across the cation planes. Its own record lists a doubt. On the route across the cation planes, in r²SCAN+rVV10, r²SCAN, PBEsol and LDA, an atom ends on another site than its own, as when it fills a vacancy. That hop is part of the route's energies and of the charge that it moves. r²SCAN+rVV10 found no saddle near the free path's top, which was only relaxed across PET-MAD's path, and wasn't relaxed in other functionals.", "r²SCAN+rVV10": 45.7, "HSE06": 49.1}]}, {"quantity": "the polarisation that reverses by the tetragonal structure, in μC/cm²", "methods_and_checks": ["DFT, from structures that the learned potential PET-MAD proposed. Each semilocal functional has its own relaxations, and any other method is a single point on those of r²SCAN+rVV10. The nearest checks against measurements follow, for r²SCAN+rVV10. The polarisation by the tetragonal route, against spontaneous ones inferred from Y-doped HfO2 films: 12% off on 3 values (mark 20%). This met our marks. That polarisation, against √3 times the remanent one of (111) HfO2 films with Ce, Y or Zr: 2.1 times as large on 5 values (mark 20%); the changes are 46% off; 2 of 2 go the right way. This missed our marks. A remanent value counts only the part of a film that is polar and switches."], "members": [{"member": "n = 0 (Hf32O64)", "r²SCAN+rVV10": 53.9, "r²SCAN": 52.2, "PBEsol": 54.4, "LDA": 56.9}, {"member": "n = 1 (Hf31CdO63)", "r²SCAN+rVV10": 49.9, "r²SCAN": 48.3, "PBEsol": 50.4, "LDA": 52.6}, {"member": "n = 2 (Hf30Cd2O62)", "r²SCAN+rVV10": 46.1, "r²SCAN": 44.5, "PBEsol": 46.4, "LDA": 48.6}, {"member": "n = 3 (Hf29Cd3O61)", "note": "No value, as the reversed state relaxed to a structure nearer to the tetragonal phase."}], "agreement": {"margin": 0.3, "all methods": {"on_each_member's_sign": {"agree": 3, "disagree": 0}, "on_each_pair's_order": {"agree": 3, "disagree": 0}}, "r²SCAN against r²SCAN+rVV10": {"on_each_member's_sign": {"agree": 3, "disagree": 0}, "on_each_pair's_order": {"agree": 3, "disagree": 0}, "mean_difference": -1.63, "mean_absolute_difference_as_percent_of_the_mean_size": 3.3, "mean_absolute_difference_in_changes_between_members_as_percent_of_their_mean_size": 1.3}, "PBEsol against r²SCAN+rVV10": {"on_each_member's_sign": {"agree": 3, "disagree": 0}, "on_each_pair's_order": {"agree": 3, "disagree": 0}, "mean_difference": 0.433, "mean_absolute_difference_as_percent_of_the_mean_size": 0.9, "mean_absolute_difference_in_changes_between_members_as_percent_of_their_mean_size": 2.6}, "LDA against r²SCAN+rVV10": {"on_each_member's_sign": {"agree": 3, "disagree": 0}, "on_each_pair's_order": {"agree": 3, "disagree": 0}, "mean_difference": 2.73, "mean_absolute_difference_as_percent_of_the_mean_size": 5.5, "mean_absolute_difference_in_changes_between_members_as_percent_of_their_mean_size": 6.4}}}, {"quantity": "the polarisation that reverses across the cation planes, in μC/cm²", "methods_and_checks": ["DFT, from structures that the learned potential PET-MAD proposed. Each semilocal functional has its own relaxations, and any other method is a single point on those of r²SCAN+rVV10. The nearest checks against measurements follow, for r²SCAN+rVV10. The polarisation by the tetragonal route, against spontaneous ones inferred from Y-doped HfO2 films: 12% off on 3 values (mark 20%). This met our marks. That polarisation, against √3 times the remanent one of (111) HfO2 films with Ce, Y or Zr: 2.1 times as large on 5 values (mark 20%); the changes are 46% off; 2 of 2 go the right way. This missed our marks. A remanent value counts only the part of a film that is polar and switches."], "members": [{"member": "n = 0 (Hf32O64)", "r²SCAN+rVV10": 68.2, "r²SCAN": 69.3, "PBEsol": 67.7, "LDA": 67.4}, {"member": "n = 1 (Hf31CdO63)", "r²SCAN+rVV10": 66.0, "r²SCAN": 67.2, "PBEsol": 65.9, "LDA": 65.6}, {"member": "n = 2 (Hf30Cd2O62)", "r²SCAN+rVV10": 63.6, "r²SCAN": 64.7, "PBEsol": 63.5, "LDA": 63.4}, {"member": "n = 3 (Hf29Cd3O61)", "note": "Its own record lists a doubt. On the route across the cation planes, in r²SCAN+rVV10, r²SCAN, PBEsol and LDA, an atom ends on another site than its own, as when it fills a vacancy. That hop is part of the route's energies and of the charge that it moves.", "r²SCAN+rVV10": 69.0, "r²SCAN": 69.8, "PBEsol": 69.3, "LDA": 69.6}], "agreement": {"margin": 0.3, "all methods": {"on_each_member's_sign": {"agree": 4, "disagree": 0}, "on_each_pair's_order": {"agree": 6, "disagree": 0}}, "r²SCAN against r²SCAN+rVV10": {"on_each_member's_sign": {"agree": 4, "disagree": 0}, "on_each_pair's_order": {"agree": 6, "disagree": 0}, "mean_difference": 1.05, "mean_absolute_difference_as_percent_of_the_mean_size": 1.6, "mean_absolute_difference_in_changes_between_members_as_percent_of_their_mean_size": 6.5}, "PBEsol against r²SCAN+rVV10": {"on_each_member's_sign": {"agree": 4, "disagree": 0}, "on_each_pair's_order": {"agree": 6, "disagree": 0}, "mean_difference": -0.1, "mean_absolute_difference_as_percent_of_the_mean_size": 0.4, "mean_absolute_difference_in_changes_between_members_as_percent_of_their_mean_size": 13.0}, "LDA against r²SCAN+rVV10": {"on_each_member's_sign": {"agree": 4, "disagree": 0}, "on_each_pair's_order": {"agree": 6, "disagree": 0}, "mean_difference": -0.2, "mean_absolute_difference_as_percent_of_the_mean_size": 0.7, "mean_absolute_difference_in_changes_between_members_as_percent_of_their_mean_size": 23.9}}}]}